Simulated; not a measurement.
{"formula": "AgZnPS4", "space_group": "Pna2_1", "property": "point defect", "of": {"defect": "S on Zn's site"}, "method": {"name": "HSE06 supercell at one k-point, with the atoms held where r²SCAN left them after a search in PBEsol, and corrected for its size", "program": "VASP 6.6.1, with our DFT code for the band gap and the permittivities, and pydefect 0.10.1 for the correction", "known_error": "This sort of defect wasn't checked systematically, but donors' levels deeper than 0.1 eV were 0.3 eV from measured ones on average, and anion vacancies' 0.5 eV; it binds localised holes less deeply than our study in r²SCAN, by up to 2 eV in the widest gaps."}, "notes": ["Charges from +4 to −2 were calculated, in a supercell of 56 atoms whose images lie 9.8 Å apart. There, at one mean-value k-point, away from Γ, VASP relaxed 28 defect structures with PBEsol, and then, with r²SCAN, the best at each charge that the defect held. A relaxation stops, often at its first step in the second functional, once it is predicted to gain under 4 meV more in the first or 8 meV in the second, and that gain is counted. One that runs out of steps may have up to 50 meV left. The size correction (after Kumagai and Oba) uses a static permittivity of 8.4 to 8.7 by axis.", "VASP then ran HSE06 on six of the defect's structures and on the perfect cell, with the atoms held. Those are the states that were stable in r²SCAN or might become so, and the hybrid hasn't tested any other charge. The valence-band top is the perfect cell's highest level, moved by r²SCAN's step from its k-point to the true top, and the gap of 3.4 eV is HSE06's by our DFT code.", "Only the nearest neighbours are listed, so longer bonds may be left out.", "The remaining notes are on the crystal's structure and ground state.", "r²SCAN puts Cu's and Ag's filled d levels too high, so such a compound's gap is typically 0.6 to 1.1 eV too narrow, and can close."], "caution": "Some of these results are doubtful; see the notes after them.", "structure": {"cell": {"a": 12.589, "b": 7.609, "c": 6.117}, "sites": [["Ag", "4a", 0.0731, 0.2195, 0], ["Zn", "4a", 0.1589, 0.4846, 0.4966], ["P", "4a", 0.0952, 0.7314, 0.9945], ["S", "4a", 0.0624, 0.2326, 0.4133], ["S", "4a", 0.113, 0.7482, 0.3295], ["S", "4a", 0.168, 0.9465, 0.8549], ["S", "4a", 0.1696, 0.5099, 0.881]], "relaxed_in": "r²SCAN", "starting_structure": "a measured one from the Crystallography Open Database"}, "values": {"host_band_gap_eV": 3.4, "stable_charges": [1, 0, -1, -2], "transition_levels": [{"charges": "+1/0", "above_valence_band_eV": 0.21, "below_conduction_band_eV": 3.19}, {"charges": "0/-1", "above_valence_band_eV": 1.77, "below_conduction_band_eV": 1.62}, {"charges": "-1/-2", "above_valence_band_eV": 2.03, "below_conduction_band_eV": 1.36}]}, "ground_state": {"method": "r²SCAN", "program": "our DFT code", "energy_above_hull_meV_per_atom": 0, "magnetic_order": "none"}, "notes_on_the_results": {"notes": ["As the Fermi level rises through the gap, the defect's charge goes from +1 to 0, then −1, then −2. (+1/0) lies 0.21 eV above the valence-band top and 3.19 eV below the conduction-band bottom. (0/−1) lies 1.77 eV above the valence-band top and 1.62 eV below the conduction-band bottom. (−1/−2) lies 2.03 eV above the valence-band top and 1.36 eV below the conduction-band bottom.", "Counting from the valence-band top, the study from r²SCAN's energies, in the same gap, has (+2/+1) at 0.08 eV; (+1/0) at 0.37 eV; (0/−1) unsettled at 1.59 eV; (−1/−2) at 2.10 eV. That study's energy at a charge of −1 isn't plain r²SCAN's, whose self-interaction tends to spread a carrier. The trapped hole's energy is taken from its orbital, as calculated in the same structure without that carrier.", "At a charge of +1, with one unpaired electron and 47% of the atoms' spin on two S, it has 2 S at 2.03 to 2.15 Å, where Zn had 4 S at 2.32 to 2.36 Å (of which 2 S are now 2.81 to 3.12 Å away), and lies 0.7 Å off the site. At a charge of 0, it has 2 S at 2.07 to 2.10 Å, where Zn had 4 S at 2.32 to 2.36 Å (of which 2 S are now 2.85 to 3.22 Å away), and lies 0.9 Å off the site. At a charge of −1, with one unpaired electron and 47% of the atoms' spin on one S, it has 1 S at 2.00 Å, where Zn had 4 S at 2.32 to 2.36 Å (of which 3 S are now 2.72 to 3.30 Å away), and lies 1.1 Å off the site. At a charge of −2, it has 1 S at 2.06 Å and 1 Ag at 2.51 Å, where Zn had 4 S at 2.32 to 2.36 Å (of which 3 S are now 2.65 to 3.43 Å away), and lies 1.3 Å off the site, and one S atom has moved 0.8 Å away from the defect's site.", "With self-interaction taken out, the study in r²SCAN traps a hole 2.10 eV from the valence-band top, at a charge of −1. Methods can differ by half an eV or more on such a carrier, even on one structure.", "HSE06 often makes so wide a gap too narrow, by a few tenths of an eV or, in the widest, by over 2 eV, so levels may lie further from one edge or both than is given, and one just inside the true gap may be missed."]}, "run_times": {"this_property": ["Our DFT code, r²SCAN single point (28 atoms, 18 k-points): 26 s on 4 vCPUs (AMD EPYC).", "Our DFT code, HSE06 single point with band energies (28 atoms, 18 k-points, bands at 5 k-points): 3.5 min on 32 vCPUs (AMD EPYC).", "Our DFT code, r²SCAN single point with band energies (28 atoms, 32 k-points, bands at 4 k-points): 37 s on 4 vCPUs (AMD EPYC).", "Our DFT code, r²SCAN DFPT Γ-point phonons, permittivity and Born charges with their ground state (28 atoms, 36 k-points, further k-points of its own for the field's response): 5.1 min on 16 vCPUs (AMD EPYC).", "pydefect, finite-size charge corrections, 38 runs: 2 to 4 s each on 4 vCPUs, summing to 85 s.", "Its runs, timed or not, include those on the perfect crystal, and the semilocal search for the defect's structures."]}}